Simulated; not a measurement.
{"material": "amorphous B₀.₈Ge₀.₂O₁.₃₇N₀.₁₅ on InGaAs₂", "family": "amorphous insulators on silicon, germanium and other cubic channels", "design": {"channel": "InGaAs2", "host": "B", "guest": "Ge", "share": 0.2, "nitrogen": 0.1}, "what": "band alignment of amorphous B₀.₈Ge₀.₂O₁.₃₇N₀.₁₅ and InGaAs₂(001), as the mean of 10 stacks", "method": "A stack is periodic, with two abrupt interfaces on InGaAs₂(001), and has no native oxide, interlayer, hydrogen or fixed charge. Both of the channel's faces end in Ga and In. The insulator has just enough extra anions to take the electrons of the faces' cut bonds. The channel is an unstrained, ordered cell of eight atoms, and not a random alloy. The insulator was melted and quenched between the faces by the learned potential PET-MAD, with every mass set to 25 u, under restraints that keep the channel whole, its back bonds free of anions, the anions apart and the film unpolarised. Then r²SCAN relaxed it for up to about eight steps at one k-point, with the channel's inner planes held, and lined up the two sides by the potentials at their atoms. The insulator's edges are medians over 6 cells of the glass alone, which PET-MAD quenched and r²SCAN relaxed. They are from PBE0 with 1/ε∞ of exact exchange, in one snapshot of PET-MAD's zero-point and 300 K vibrations. The channel's edges are HSE06's at r²SCAN's lattice, with the valence edge raised as spin–orbit coupling raises r²SCAN's. The code is our DFT code, but for the channel's lattice and spin–orbit shift and the glass's ε∞, which are VASP's. The optical permittivity is from r²SCAN in VASP.", "check_against_measurements": {"summary": "This method failed its check, against internal photoemission from one group on 12 channels and photoemission from seven groups on silicon. Between channels, a change in the insulator's conduction edge over the channel's valence edge was 0.68 eV off (root mean square), where 0.5 was allowed and predicting no change gives 0.70. A change of insulator was 0.69 eV off for electrons, against 0.64, and 0.87 for holes, against 0.92. Without silica, both were about twice as far off as predicting no change. Against internal photoemission, the conduction edges of insulators other than silica lay 0.5 eV too low on silicon, on average, and 0.5 eV too high on germanium. Barriers for holes were 0.7 eV too high on average, and Al₂O₃'s and HfO₂'s on silicon 0.9 to 2.3 eV too high. Nine of the alloy channels weren't compared, SiGe among them. The channel's gap, which the barrier for electrons subtracts, is unchecked, as are the density, the permittivity and the bonds.", "properties": {}}, "caveats": ["The potential feels no long-range field, and it sets where the ions near the interface end up, and so the interface's dipole. Melting eight pairs again in r²SCAN moved their mean barriers by up to 0.7 eV, and the standard errors leave that out.", "A stack has a gap if r²SCAN gives it over 0.3 eV at its one k-point. The others are averaged in, and the mean is unsound if they are the majority.", "By our own rule, a cell is partly crystallised if its cations' strongest Bragg peak is over half a perfect crystal's. Glassy ones have 0.15 to 0.4 of it, and some lie between.", "The hybrid's gaps of these glasses can miss those of real films by about 2 eV either way. Silica's is 9.9 eV against a measured 8.9 (Afanas'ev and Stesmans, 2000)."], "percent_of_stacks_with_a_gap": 10.0, "channel_gap_ev": 0.52, "values": {"electron_barrier_ev": null, "hole_barrier_ev": null, "insulator_gap_ev": 8.237, "density_g_cm3": 2.18, "optical_permittivity": 2.249}, "standard_errors_of_sampling": {"electron_barrier_ev": 0.234, "hole_barrier_ev": 0.217, "insulator_gap_ev": 0.281, "density_g_cm3": 0.028, "optical_permittivity": 0.018}, "standard_deviation_between_stacks_ev": 0.436, "with_the_glass_edges_from": {"r2scan": {"electron_barrier_ev": null, "hole_barrier_ev": null}, "hse06": {"electron_barrier_ev": null, "hole_barrier_ev": null}, "dielectric_dependent_pbe0_at_rest": {"electron_barrier_ev": null, "hole_barrier_ev": null}}, "partly_crystallised_but_counted_with_the_rest": {"stacks": "0 of 10", "cells_of_the_glass": "0 of 6"}, "definitions": "The barrier for holes is the channel's valence edge less the insulator's, and that for electrons is the insulator's conduction edge less the channel's. By our own rule, the glass's valence edge passes over one filled level for every 20 anions, which in oxides usually puts it 0.2 to 0.7 eV under the highest, and with nitrogen can put it further. Its conduction edge passes over up to as many empty levels that are spread over fewer than ten atoms.", "notes_on_the_results": {"why_null": "Most of this design's stacks have no gap, so charge can cross their interfaces and pin the line-up. The mean barriers are left null, as are those of each stack with no gap."}, "run_times": ["r²SCAN and HSE06 on the channel's crystal in our DFT code (8 atoms): 279 s on 16 vCPUs (AMD EPYC).", "melt, quench and vibrations of the glass with PET-MAD, 6 runs (126 atoms): 2,555 to 2,864 s each on 4 vCPUs (AMD EPYC).", "r²SCAN relaxation of the glass in our DFT code, 6 runs (126 atoms): 350 to 715 s each on 16 vCPUs (AMD EPYC, Intel Xeon).", "levels of the glass in our DFT code, once with HSE06 and twice with dielectric-dependent PBE0, 6 runs (126 atoms): 288 to 702 s each on 16 vCPUs (AMD EPYC, Intel Xeon).", "melt and quench of the insulator on the channel with PET-MAD, 10 runs (276 atoms): 742 to 2,547 s each on 16 vCPUs (AMD EPYC, Intel Xeon).", "r²SCAN relaxation of the stack in our DFT code, 10 runs (276 atoms): 318 to 1,086 s each on 16 vCPUs (AMD EPYC, Intel Xeon)."]}